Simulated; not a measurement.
{"formula": "HfTiAu", "space_group": "P4/nmm", "property": "magnetic ground state among collinear orders", "method": {"name": "r²SCAN", "program": "dft", "known_error": "On metals with no moment on V to Ni or in an f shell in our tests, it told rightly whether a magnet has a net moment or is an antiferromagnet in 4 of 7, gave moments to 7 of 18 that have no magnetic order, and made weak magnets' moments several times too large. Its competing phases and elements may have used any of our builds. Put on one zero, their energies agreed within 0.13 meV per atom in nine of ten, but about one magnetic run in fifty ended in another state."}, "notes": ["The moments are spins alone, and a site's is that within a sphere whose radius is about 0.4 of its atom's shortest bond.", "The values with spin–orbit coupling rest on a further run, with no atom moved and the spins started along c. All the others leave it out."], "caution": "Some of these results are doubtful; see the notes after them.", "structure": {"origin_choice": 2, "cell": {"a": 3.512, "c": 9.102}, "sites": [["Hf", "2c", 0.25, 0.25, 0.2423], ["Ti", "2c", 0.25, 0.25, 0.5639], ["Au", "2c", 0.25, 0.25, 0.9096]], "relaxed_in": "r²SCAN", "starting_structure": "a calculated one from the Alexandria database"}, "values": {"magnetic_order": "antiferromagnetic", "kind_of_order_is_decided_in_this_method": false, "net_moment_μB_per_formula_unit": 0.0, "site_moments_μB": {"Ti": [0.31, -0.31]}, "with_spin_orbit": {"sizes_of_spin_moments_μB": {"Ti": 0.33}}, "without_it_on_the_same_k_points": {"sizes_of_spin_moments_μB": {"Ti": 0.33}}, "list_of_orders": [{"order": "the ground state's order (spins opposed in half of the Ti–Ti pairs at 2.74 Å)", "energy_meV_per_magnetic_atom": -1.4}, {"order": "no moments", "energy_meV_per_magnetic_atom": 0}]}, "ground_state": {"method": "r²SCAN", "program": "dft", "energy_above_hull_meV_per_atom": 75}, "notes_on_the_results": {"notes": ["By their coarse meshes of k-points, the list's energies can be several meV off.", "The magnetic order is undecided, since the lowest states are too close to rank with confidence. The values are for one of them. Spins are opposed in half of the Ti–Ti pairs at 2.74 Å and in half at 3.51 Å. The spins form (100) layers 1.8 Å apart, two up and two down. Only some starts reach its moments, and DFT often gives such a metal moments that the real one lacks, so this one's may not be real.", "This is the lowest state found from eight collinear starts. The list's distances and energies, per Ti, are from rougher runs with fewer k-points, on the structure relaxed from parallel spins. With the two compared states relaxed and with the full k-points, this state lies 2.3 meV per Ti below the state without moments.", "In its magnetic order, a distortion strains the crystal by up to 0.3%, which is averaged out in the structure that is given."]}}